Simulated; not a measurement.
{"formula": "CuPN2", "space_group": "I-42d", "property": "point defect", "of": {"defect": "interstitial Cu"}, "method": {"name": "DD-RSH-CAM supercell at one k-point, with the atoms held where r²SCAN left them after a search in PBEsol, and corrected for its size", "program": "VASP 6.6.1, with our DFT code for the band gap and the permittivities, and pydefect 0.10.1 for the correction", "known_error": "This sort of defect wasn't checked systematically, but donors' levels deeper than 0.1 eV were 0.4 eV from measured ones on average, and anion vacancies' 0.2 eV."}, "notes": ["Charges from +3 to −1 were calculated, in a supercell of 96 atoms whose images lie 9.9 Å apart. There, at one mean-value k-point, away from Γ, VASP relaxed ten defect structures with PBEsol, and then, with r²SCAN, the best at each charge that the defect held. A relaxation stops, often at its first step in the second functional, once it is predicted to gain under 4 meV more in the first or 8 meV in the second, and that gain is counted. One that runs out of steps may have up to 50 meV left. The size correction (after Kumagai and Oba) uses a static permittivity of 10.3 to 10.4 by axis.", "Where Cu has a partly filled d or f shell, its levels are less sure, since its structures and spins are r²SCAN's, and a hybrid too can misplace such a shell.", "Only its likeliest places were calculated, so a lower one may have been missed. Only the nearest neighbours are listed, so longer bonds may be left out.", "The remaining notes are on the crystal's structure and ground state.", "The gap in r²SCAN is typically 20 to 30% too narrow, by our tests."], "values": {"host_band_gap_eV": 4.13, "stable_charges": [1, -1], "further_charges_may_be_stable": true, "transition_levels": [{"charges": "+1/-1", "above_valence_band_eV": 3.99, "below_conduction_band_eV": 0.14}]}, "structure": {"cell": {"a": 4.461, "c": 7.692}, "sites": [["Cu", "4a", 0, 0, 0], ["P", "4b", 0, 0, 0.5], ["N", "8d", 0.3341, 0.25, 0.125]], "relaxed_in": "r²SCAN", "starting_structure": "a calculated one from the Materials Project"}, "ground_state": {"method": "r²SCAN", "program": "our DFT code", "energy_above_hull_meV_per_atom": 16, "magnetic_order": "none"}, "notes_on_the_results": {"notes": ["VASP then ran DD-RSH-CAM on three of the defect's structures and on the perfect cell, with the atoms held. Those are the states that were stable in r²SCAN or might become so, and the hybrid hasn't tested any other charge. The valence-band top is the perfect cell's highest level, moved by r²SCAN's step from its k-point to the true top, and the gap of 4.1 eV is DD-RSH-CAM's by our DFT code. DD-RSH-CAM's share of exact exchange falls from 100% at short range to 16% at long range, which is the inverse of the crystal's electronic permittivity, and is half way between at 0.3 Å. In our tests DD-RSH-CAM gives Cu₂O its measured gap, but makes those of CuCl, CuBr and CuI 0.5 to 0.8 eV too wide.", "As the Fermi level rises through the gap, the defect's charge goes from +1 to −1. (+1/−1) lies 3.99 eV above the valence-band top and 0.14 eV below the conduction-band bottom. It takes more than one electron at once, but there the charge 0 lies 0.09 eV higher by a hydrogen-like estimate, so near that a negative U isn't shown.", "Counting from the valence-band top, the study from r²SCAN's energies, in HSE06's gap of 3.3 eV, has (+1/−1) at 3.16 eV. That puts (+1/−1) 0.13 eV below HSE06's conduction-band bottom.", "At a charge of +1, it has 2 N at 1.85 Å and 1 Cu at 2.16 Å, and one Cu atom has moved 1.2 Å away from it. At a charge of −1, it has 2 N at 1.89 to 2.01 Å, 2 Cu at 2.14 to 2.23 Å and 1 P at 2.24 Å, and one Cu atom has moved 1.0 Å away from it."]}, "run_times": {"this_property": ["Our DFT code, r²SCAN DFPT permittivity and Born charges with their ground state (8 atoms, 200 k-points, further k-points of its own for the field's response): 12 s on 4 vCPUs (AMD EPYC).", "Our DFT code, RPA@r²SCAN dielectric matrix at one q-point with its ground state (8 atoms, 9 k-points, 687 empty bands, 150 eV screening cutoff): 8 s on 4 vCPUs (AMD EPYC).", "Our DFT code, DD-RSH-CAM single point (8 atoms, 5×5×5 k-mesh): 18 s on 16 vCPUs (AMD EPYC).", "Our DFT code, DD-RSH-CAM's screened stand-in single point with band energies (8 atoms, 5×5×5 k-mesh, bands at 2 k-points): 20 s on 16 vCPUs (AMD EPYC).", "Our DFT code, r²SCAN single point (8 atoms, 5×5×5 k-mesh): 5 s on 4 vCPUs (AMD EPYC).", "Our DFT code, HSE06 single point with band energies (8 atoms, 5×5×5 k-mesh, bands at 2 k-points): 12 s on 16 vCPUs (AMD EPYC).", "Our DFT code, r²SCAN single point with band energies (8 atoms, 245 k-points, bands at 4 k-points): 7 s on 4 vCPUs (AMD EPYC).", "Our DFT code, r²SCAN DFPT Γ-point phonons, permittivity and Born charges with their ground state (8 atoms, 200 k-points, further k-points of its own for the field's response): 14 s on 16 vCPUs (AMD EPYC).", "pydefect, finite-size charge corrections, 12 runs: 2 to 4 s each on 4 vCPUs (AMD EPYC), summing to 34 s.", "Its runs, timed or not, include those on the perfect crystal, and the semilocal search for the defect's structures."]}}